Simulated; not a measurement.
{"formula": "Zn2Ga3Sn", "space_group": "Cmcm", "property": "Mössbauer parameters", "of": {"nucleus": "119Sn"}, "method": {"name": "r²SCAN", "program": "dft", "known_error": "In our tests its isomer shifts missed 27 measured ones by 0.12 mm/s on average, and its splittings were typically a quarter off, and too large for tin(II)."}, "notes": ["The parameters are for atoms at rest. Velocities are for the γ ray of 23.87 keV. The splitting has the sign of eQVzz, for the excited level's tabulated quadrupole moment Q of −132 mb (Stone, IAEA, INDC(NDS)-0833, 2021).", "The isomer shift is against CaSnO₃ or SnO₂, from the density at the nucleus by a straight line that is fitted to the measured shifts of 27 sites. How well it ranks similar crystals hasn't been tested.", "Spin–orbit coupling is left out, which can move the gradients at and beside Sn. In our tests it moved some heavy elements' by next to nothing, and Bi's in Bi₂Se₃ by over half.", "The remaining notes are on the crystal's structure and ground state.", "r²SCAN puts grey tin, the reference for Sn, about 0.1 eV per atom too far below white tin, the metal (against the real difference in Mehl et al., arXiv:2010.07168). So a metal's formation energy can be about 0.1 eV too high for each Sn atom, as our fit to measured intermetallics also finds, with a wide scatter. That changes its energy above the hull only where elemental Sn is a competing phase."], "structure": {"cell": {"a": 9.251, "b": 8.968, "c": 5.35}, "sites": [["Zn", "8e", 0.2611, 0, 0], ["Ga", "4c", 0, 0.0233, 0.25], ["Ga", "8g", 0.15, 0.7426, 0.25], ["Sn", "4c", 0, 0.3405, 0.25]], "relaxed_in": "r²SCAN", "starting_structure": "a calculated one from the Alexandria database"}, "values": {"sites": {"Sn": {"isomer_shift_mm_per_s": 2.63, "quadrupole_splitting_mm_per_s": 0.71, "Vzz_1e21_V_per_m2": -7.86, "asymmetry": 0.78, "Vzz_axis": "along b (towards a neighbouring Ga)"}}}, "ground_state": {"method": "r²SCAN", "program": "dft", "energy_above_hull_meV_per_atom": 126, "magnetic_order": "none"}, "notes_on_the_results": {"notes": ["By Löwdin's projections, Sn's valence shell holds 1.58 s and 2.58 p electrons, of which the p orbital along the axis of Vzz holds 0.92 electrons, and the two across it 0.83 each on average. These counts move charge from anions to cations, so they compare only between sites with like neighbours, and to about 0.03 electron. In our tests an imbalance of under 0.2 electron followed the gradient poorly. In a few test crystals an s electron was worth about +3.6 mm/s of shift, and a p electron −0.4."]}, "run_times": {"this_property": ["r²SCAN single point with electric field gradients (12 atoms, 784 k-points): 10 s on 16 vCPUs (AMD EPYC).", "r²SCAN single point with electric field gradients (12 atoms, 384 k-points): 22 s on 4 vCPUs (AMD EPYC).", "r²SCAN single point (12 atoms, 384 k-points): 34 s on 4 vCPUs (AMD EPYC).", "Together these used 6.4 vCPU-minutes."]}}